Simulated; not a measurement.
{"formula": "Cs3As2Cl9", "space_group": "P-3m1", "property": "electronic permittivity and Born charges", "method": {"name": "HSE06 perturbation theory, with the ions held, on the structure from r²SCAN+rVV10", "program": "dft", "known_error": "In our tests of HSE06 on 19 crystals without moments, the electronic permittivity was typically 2% from the measured one, and at worst 35% too low."}, "notes": ["The indices and the reflectance, at normal incidence, hold well below the gap and above the vibrations, and the polarisability is by Clausius and Mossotti's relation. A single permittivity is a mean over directions, and the single index and the reflectance follow from the mean electronic permittivity. The principal indices are listed lowest first, and the birefringence is their spread.", "Tensors have x along a and y in the plane of a and b, and a Born tensor is that of the atom at its site's listed position, with a row for each direction of the field. An element's sites are numbered in the structure's order.", "The structure's stability wasn't tested in HSE06.", "The remaining notes are on the crystal's structure and ground state.", "The gap of a halide in r²SCAN+rVV10 is typically 25 to 35% too narrow, by our tests."], "structure": {"cell": {"a": 7.311, "c": 8.918}, "sites": [["Cs", "1a", 0, 0, 0], ["Cs", "2d", "1/3", "2/3", 0.3239], ["As", "2d", "1/3", "2/3", 0.8124], ["Cl", "3e", 0.5, 0, 0], ["Cl", "6i", 0.1782, 0.8218, 0.6697]], "relaxed_in": "r²SCAN+rVV10", "starting_structure": "a calculated one from the Materials Project"}, "values": {"electronic_permittivity": 3.58, "refractive_index": 1.89, "principal_refractive_indices": [1.883, 1.898, 1.898], "birefringence": 0.015, "reflectance_below_the_gap": 0.095, "electronic_polarisability_Å3_per_formula_unit": 45.6, "electronic_permittivity_tensor": [[3.6, 0, 0], [0, 3.6, 0], [0, 0, 3.55]], "born_charges_e": [{"site": "Cs1", "mean": 1.3, "tensor": [[1.52, 0, 0], [0, 1.52, 0], [0, 0, 0.85]]}, {"site": "Cs2", "mean": 1.33, "tensor": [[1.22, 0, 0], [0, 1.22, 0], [0, 0, 1.56]]}, {"site": "As", "mean": 4.4, "tensor": [[4.4, 0, 0], [0, 4.4, 0], [0, 0, 4.39]]}, {"site": "Cl1", "mean": -1.68, "tensor": [[-0.71, 0, 0], [0, -2.65, -1.67], [0, -1.14, -1.69]]}, {"site": "Cl2", "mean": -1.29, "tensor": [[-1.65, 0.62, -0.85], [0.62, -0.93, 0.49], [-0.9, 0.52, -1.28]]}]}, "ground_state": {"method": "r²SCAN+rVV10", "program": "dft", "energy_above_hull_meV_per_atom": 0, "magnetic_order": "none"}, "notes_on_the_results": {"notes": ["The remaining notes are on the crystal's structure and ground state.", "The crystal's relaxation began in space group P321 with 14 atoms in the primitive cell, and ended within 0.03 Å of the higher symmetry of space group P-3m1."]}, "run_times": {"this_property": ["HSE06 single point (14 atoms, 18 k-points): 12 s on 16 vCPUs (AMD EPYC).", "HSE06 DFPT permittivity and Born charges with their ground state (14 atoms, 18 k-points, further k-points of its own for the field's response): 71 s on 32 vCPUs (AMD EPYC).", "Together these used 41 vCPU-minutes."]}}